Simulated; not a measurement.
{"formula": "ScTaNbO6", "space_group": "P4_2nm", "property": "band gap", "method": {"name": "HSE06, without phonons or spin–orbit coupling", "program": "dft", "known_error": "In our one test on a magnet of a 4d or 5d metal HSE06's gap was about 2 eV wider than the measured one, and in 44 magnetic insulators of 3d metals it missed by 0.7 eV on average."}, "notes": ["Whether the gap is direct is judged in the zone of the magnetic cell, which is twice as large as the crystal's primitive cell and folds its bands.", "Spin–orbit coupling, which is left out, may change this gap.", "An atomic sphere holds only a third to three quarters of a 4d or 5d ion's spin.", "The remaining notes are on the crystal's structure and ground state.", "r²SCAN can choose the wrong magnetic order, or give one to a crystal that really has none."], "caution": "Some of these results are doubtful; see the notes after them.", "structure": {"cell": {"a": 4.76, "c": 9.443}, "sites": [["Sc", "2a", 0, 0, 0], ["Ta", "2a", 0, 0, 0.3395], ["Nb", "2a", 0, 0, 0.6691], ["O", "4c", 0.1932, 0.1932, 0.4943], ["O", "4c", 0.2013, 0.2013, 0.1772], ["O", "4c", 0.2061, 0.2061, 0.8321]], "relaxed_in": "r²SCAN", "starting_structure": "a calculated one from the Alexandria database"}, "values": {"band_gap_eV": 1.59, "gap_type": "indirect", "least_direct_gap_eV": 1.66, "band_gap_with_spin_orbit_eV": null, "sizes_of_the_largest_moments_within_atomic_spheres_μB": {"Nb": 0.46}}, "ground_state": {"method": "r²SCAN", "program": "dft", "energy_above_hull_meV_per_atom": 59, "band_gap_eV": 0.43, "band_gap_with_spin_orbit_eV": 0.4, "magnetic_order": "antiferromagnetic"}, "notes_on_the_results": {"notes": ["HSE06 can hold up moments and open a false gap in a compound of a 4d or 5d metal that is really a metal, as many ruthenates and molybdates are.", "HSE06 with spin–orbit coupling isn't set up here for magnets. The change that the coupling makes in r²SCAN would leave a gap of 1.56 eV, but what it does to this partly filled shell there needn't hold in HSE06."]}, "run_times": {"this_property": ["HSE06 single point with band energies (36 atoms, 45 k-points, bands at 11 k-points, spin-polarised): 2.1 min on 32 vCPUs (AMD EPYC)."]}}